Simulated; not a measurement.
{"formula": "TlGaSe2", "space_group": "C2/c", "property": "relaxed structure and ground state", "method": {"name": "MS2", "program": "VASP 6.6.1", "in_general": "The crystal is relaxed with density functional theory in VASP, a plane-wave PAW code, using MS2, a meta-GGA functional, with spin. DFT starts from a learned potential's guess (PET-MAD or PET-OMat) where that lies near the starting structure, and from the starting structure too where the guess goes far. A few collinear magnetic orders are tried wherever a moment survives, and the relaxation keeps the starting symmetry unless such an order lowers it. All this is at 0 K, for perfectly ordered crystals, without zero-point energy, spin–orbit coupling, a Hubbard U or long-range dispersion forces. VASP gives the energies, forces and stresses, and our own optimiser moves the atoms and the cell, with the stress corrected for the finite cutoff. In our tests, runs on one structure settled in states up to 0.17 eV per atom apart, and volumes were up to 8% too small.", "caveats": ["Spin–orbit coupling, which is left out, may narrow this gap. In our tests on 202 insulators with thallium, pooled over methods from PBE and r²SCAN to hybrids and G₀W₀, it took 0.15 eV off the gap in the median, and up to 1.0."]}, "structure": {"cell": {"a": 10.82, "b": 10.809, "c": 15.624, "beta": 100.09}, "sites": [["Tl", "8f", 0.0531, 0.2074, 0.392], ["Tl", "8f", 0.2295, 0.4278, 0.1191], ["Ga", "8f", 0.1004, 0.1877, 0.6627], ["Ga", "8f", 0.1466, 0.4354, 0.8395], ["Se", "4e", 0, 0.4309, 0.25], ["Se", "4e", 0, 0.9525, 0.25], ["Se", "8f", 0.0534, 0.3041, 0.9349], ["Se", "8f", 0.2116, 0.0712, 0.5678], ["Se", "8f", 0.24, 0.1883, 0.249]], "relaxed_in": "MS2", "starting_structure": "a measured one from the Crystallography Open Database", "before_relaxation": {"space_group": "C2/c", "cell": {"a": 10.779, "b": 10.776, "c": 15.663, "beta": 99.99}, "sites": [["Tl", "8f", 0.0353, 0.1891, 0.386], ["Tl", "8f", 0.2156, 0.4377, 0.1136], ["Ga", "8f", 0.1, 0.191, 0.662], ["Ga", "8f", 0.145, 0.438, 0.839], ["Se", "4e", 0, 0.426, 0.25], ["Se", "4e", 0, 0.946, 0.25], ["Se", "8f", 0.048, 0.312, 0.938], ["Se", "8f", 0.207, 0.062, 0.571], ["Se", "8f", 0.238, 0.19, 0.248]]}}, "values": {"volume_Å3_per_atom": 28.11, "density_g_per_cm3": 6.38, "formation_energy_eV_per_atom": -0.558, "band_gap_eV": 1.46, "least_direct_gap_eV": 1.49, "magnetic_order": "none"}, "measured": ["Measured at an unlisted temperature: a = 10.779 Å, b = 10.776 Å, c = 15.663 Å and β = 99.99° (Johnsen et al., Chemistry of Materials, 2011; COD 4000782). The relaxed volume is 0.4% larger. In the measured cell, the relaxed fractional coordinates put every atom within 0.28 Å of its measured place."], "notes_on_the_results": {"notes": ["Relaxed TlGaSe₂: space group C2/c, 32 atoms in the primitive cell, 28.11 Å³ per atom, 6.38 g/cm³", "Neighbours: Tl1 has 7 Se at 3.26 to 3.54 Å. Tl2 has 7 Se at 3.27 to 3.63 Å [1 more Se at 4.19 Å]. Ga1 and Ga2 have 4 Se at 2.40 to 2.42 Å [GaSe₄ tetrahedron, angles 104 to 115°]. Se1, Se2 and Se5 have 2 Ga at 2.40 to 2.42 Å (102 to 106° apart) and 4 Tl at 3.26 to 3.54 Å. Se3 and Se4 have 2 Ga at 2.40 to 2.42 Å (104 to 106° apart) and 3 Tl at 3.29 to 3.63 Å. The shortest Ga–Ga distance is 3.77 Å, Tl–Ga 3.79 Å and Tl–Tl 3.85 Å.", "DFT ends in this structure both from the starting structure and from a learned potential's guess.", "Formation energy: −0.558 eV per atom, from hcp Tl (space group P6_3/mmc), α-Ga (space group Cmce) and trigonal Se (space group P3_121).", "Magnetism: no moments survive from a start with parallel spins.", "Band gap (MS2): 1.46 eV, indirect, from Γ to a point near k = (0, 0.22, 0). At their nearest, the two edges' k-points lie 0.13 Å⁻¹ apart. The least direct gap is 1.49 eV, at Γ. Spin–orbit coupling, which is left out, may narrow this gap. In our tests on 202 insulators with thallium, pooled over methods from PBE and r²SCAN to hybrids and G₀W₀, it took 0.15 eV off the gap in the median, and up to 1.0. Here k is in the reciprocal axes of the conventional cell."]}, "run_times": {"this_calculation": ["The learned potential PET-MAD, first guess at the structure, which DFT may not use (32 atoms): 17 s on 4 vCPUs (Intel Xeon).", "VASP, MS2 single point, 2 runs (32 atoms, 9 k-points, spin-polarised, light settings): 12 min each on 16 vCPUs (AMD EPYC).", "The learned potential PET-OMat, finite-difference Hessian to precondition DFT's relaxation, 3 runs (32 atoms): 13 to 18 s each on 4 vCPUs (AMD EPYC), summing to 47 s.", "VASP, MS2 relaxation, 2 runs (32 atoms): 61 min (4 k-points, 11 steps) and 1.8 h (9 k-points, 13 steps) on 16 vCPUs (AMD EPYC).", "VASP, MS2 relaxation (32 atoms, 24 k-points, 5 steps): 42 min on 32 vCPUs (AMD EPYC).", "VASP, MS2 single point with band energies (32 atoms, 16 k-points, bands at 65 k-points): 69 min on 16 vCPUs (AMD EPYC).", "Together these used 92 vCPU-hours."]}}